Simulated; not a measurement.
{"formula": "C28H16N4O2S2", "space_group": "P-1", "property": "Bader charges", "method": {"name": "r²SCAN+rVV10, with Bader's analysis of the density", "program": "our DFT code", "known_error": "In our tests on over 100 crystals, our DFT code's and VASP's mean charges of an element differed by 0.01 e in the median, and by about 0.3 e at most, in perchlorates, where our DFT code's match a calculation with all the electrons."}, "notes": ["Sites are numbered by element in the order of the structure's list, and are given only where an element's atoms differ by 0.05 e or more.", "A Bader charge is not an oxidation state: in a salt it's usually smaller, and in an alloy it also counts how the atoms share the space.", "Our own script averages the atoms' charges, and gives any maximum of the density on a bond between two like atoms of a non-metal or metalloid to those atoms."], "caution": "The crystal's structure or ground state is in some doubt; see the notes after the results.", "structure": {"cell": {"a": 7.054, "b": 8.5, "c": 9.169, "alpha": 89.71, "beta": 88.38, "gamma": 83.01}, "sites": [["C", "2i", 0.0033, 0.1069, 0.3832], ["C", "2i", 0.084, 0.8428, 0.4796], ["C", "2i", 0.0839, 0.9551, 0.3634], ["C", "2i", 0.1162, 0.304, 0.0143], ["C", "2i", 0.1688, 0.5776, 0.577], ["C", "2i", 0.1707, 0.6869, 0.4611], ["C", "2i", 0.2586, 0.632, 0.3276], ["C", "2i", 0.2586, 0.055, 0.9253], ["C", "2i", 0.305, 0.1236, 0.793], ["C", "2i", 0.3082, 0.8918, 0.9505], ["C", "2i", 0.4017, 0.0266, 0.6856], ["C", "2i", 0.4066, 0.7955, 0.8458], ["C", "2i", 0.4546, 0.8634, 0.7129], ["C", "2i", 0.4551, 0.0641, 0.5393], ["H", "2i", 0.0027, 0.1901, 0.2936], ["H", "2i", 0.017, 0.3263, 0.9248], ["H", "2i", 0.0476, 0.3508, 0.1154], ["H", "2i", 0.1501, 0.9195, 0.2589], ["H", "2i", 0.2437, 0.3619, 0.9906], ["H", "2i", 0.2668, 0.2485, 0.7712], ["H", "2i", 0.2706, 0.8416, 0.0544], ["H", "2i", 0.445, 0.6702, 0.8666], ["O", "2i", 0.1653, 0.1376, 0.0367], ["N", "2i", 0.1622, 0.4919, 0.6752], ["N", "2i", 0.3305, 0.5883, 0.2174], ["S", "2i", 0.4273, 0.2349, 0.4362]], "relaxed_in": "r²SCAN+rVV10", "starting_structure": "a measured one from the Crystallography Open Database"}, "values": {"mean_charges_e": {"C": 0.2, "H": 0.08, "O": -1.16, "N": -1.25, "S": 0.28}, "charges_of_unlike_sites_e": {"C1": 0.0, "C2": 0.04, "C3": 0.0, "C4": 0.44, "C5": 0.94, "C6": 0.21, "C7": 0.95, "C8": 0.55, "C9": -0.01, "C10": 0.0, "C11": 0.03, "C12": 0.01, "C13": -0.21, "C14": -0.2, "H1": 0.09, "H2": 0.05, "H3": 0.06, "H4": 0.08, "H5": 0.06, "H6": 0.12, "H7": 0.07, "H8": 0.1}, "mean_basin_volumes_Å3": {"C": 9.7, "H": 6.3, "O": 14.1, "N": 22.8, "S": 24.3}}, "ground_state": {"method": "r²SCAN+rVV10", "program": "our DFT code", "energy_above_hull_meV_per_atom": 319, "magnetic_order": "none"}, "notes_on_the_results": {"notes": ["The remaining notes are on the crystal's structure and ground state.", "Its volume ends 7% smaller than in the measured structure from which it began. The calculation leaves out thermal and zero-point expansion.", "In r²SCAN+rVV10, a gap as narrow as this crystal's is often half the real one, or less."]}, "run_times": {"this_property": ["Our DFT code, r²SCAN+rVV10 single point with Bader charges (52 atoms, 80 k-points): 39 s on 16 vCPUs (AMD EPYC)."]}}